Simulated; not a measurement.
{"formula": "GaAlS3", "space_group": "Cc", "property": "elastic stiffness", "method": {"name": "r²SCAN, from the stresses under strains of about 1% with the atoms relaxed, at 0 K", "program": "dft", "known_error": "In our tests of r²SCAN on semiconductors and insulators without moments, the bulk modulus was typically 6% from the measured one (167 crystals), and the shear modulus 4%, mostly too high (57)."}, "notes": ["The constants are the independent ones, in Voigt's notation, with x along a and y in the plane of a and b.", "The first three moduli are a polycrystal's, as Hill's means of Reuss's and Voigt's bounds, and they give the sound speeds and the Debye temperature. The hydrostatic bulk modulus is a single crystal's, in the limit of zero pressure. The minimum conductivity is Cahill's estimate of what vibrations alone would carry in the same solid fully disordered, at high temperature, and isn't the crystal's.", "An elastically stable crystal can still have unstable vibrations.", "The remaining notes are on the crystal's structure and ground state.", "The gap in r²SCAN is typically 20 to 30% too narrow, by our tests."], "caution": "The crystal's structure or ground state is in some doubt; see the notes after the results.", "structure": {"cell": {"a": 11.277, "b": 6.476, "c": 7.04, "beta": 121.31}, "sites": [["Ga", "4a", 0, 0.0996, 0], ["Al", "4a", 0.1583, 0.4325, 0.4885], ["S", "4a", 0.127, 0.09, 0.3844], ["S", "4a", 0.2933, 0.4208, 0.8701], ["S", "4a", 0.4588, 0.0887, 0.3562]], "relaxed_in": "r²SCAN", "starting_structure": "a calculated one, made by putting other elements into a structure from the Materials Project or the Crystallography Open Database and relaxing it with the learned potential PET-OMat"}, "values": {"bulk_modulus_GPa": 36.8, "shear_modulus_GPa": 26.1, "young_modulus_GPa": 63.2, "poisson_ratio": 0.21, "elastically_stable": true, "elastic_constants_GPa": {"C11": 58.1, "C12": 18.6, "C13": 17.4, "C22": 61.5, "C23": 22.9, "C33": 109, "C44": 27.5, "C55": 26.8, "C66": 23.2, "C15": -4.9, "C25": -0.9, "C35": -7.4, "C46": -2.3}, "density_g_per_cm3": 2.92, "hydrostatic_bulk_modulus_GPa": 35.2, "bulk_modulus_bounds_GPa": [35.2, 38.5], "shear_modulus_bounds_GPa": [25.3, 26.8], "universal_anisotropy_index": 0.39, "bulk_over_shear_modulus": 1.41, "young_moduli_along_x_y_z_GPa": [50.8, 52.5, 96.8], "linear_compressibilities_along_x_y_z_per_TPa": [12.6, 10.6, 5.23], "longitudinal_sound_speed_km_per_s": 4.95, "transverse_sound_speed_km_per_s": 2.99, "mean_sound_speed_km_per_s": 3.3, "debye_temperature_K": 351, "minimum_lattice_thermal_conductivity_W_per_m_K": 0.78}, "ground_state": {"method": "r²SCAN", "program": "dft", "energy_above_hull_meV_per_atom": 10, "magnetic_order": "none"}, "notes_on_the_results": {"notes": ["The remaining notes are on the crystal's structure and ground state.", "The crystal lies 10 meV per atom above another structure of this formula, one built by analogy with a form of GaCrSe₃, in space group Pnma."]}, "run_times": {"this_property": ["r²SCAN relaxation in a fixed cell for the elastic constants, 9 runs (10 atoms, 100 k-points): from 10 s (1 step) to 25 s (5 steps) on 16 vCPUs (AMD EPYC), summing to 2.6 min."]}}